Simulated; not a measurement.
{"formula": "Hf2Mo4Ga3C3", "space_group": "C2/c", "property": "electric field gradients and quadrupole couplings", "method": {"name": "r²SCAN", "program": "dft", "known_error": "In our tests on 74 crystals, 83 quadrupole couplings of various elements lay typically 10% from the measured ones, and within 25% four times in five, though small ones can be far off."}, "notes": ["The gradients are for atoms at rest. Vzz is the tensor's principal value of largest size. A coupling is the size of eQVzz/h, for the isotope's tabulated quadrupole moment Q (Stone, IAEA, INDC(NDS)-0833, 2021). A site's number counts its element's sites in the structure's order.", "Spin–orbit coupling is left out, which can move the gradients at and beside Hf. In our tests it moved some heavy elements' by next to nothing, and Bi's in Bi₂Se₃ by over half."], "values": {"sites": {"Hf": {"Vzz_1e21_V_per_m2": 1.85, "asymmetry": 0.65, "isotope": "177Hf", "quadrupole_coupling_size_MHz": 150, "highest_NQR_line_MHz": 30.8}, "Mo1": {"Vzz_1e21_V_per_m2": -1.38, "asymmetry": 0.44, "isotope": "95Mo", "quadrupole_coupling_size_MHz": 0.735, "highest_NQR_line_MHz": 0.213}, "Mo2": {"Vzz_1e21_V_per_m2": -1.86, "asymmetry": 0.57, "isotope": "95Mo", "quadrupole_coupling_size_MHz": 0.99, "highest_NQR_line_MHz": 0.281}, "Ga1": {"Vzz_1e21_V_per_m2": -13.1, "asymmetry": 0.37, "Vzz_axis": "at 34° to its shortest bond (to Mo)", "isotope": "69Ga", "quadrupole_coupling_size_MHz": 54.1, "highest_NQR_line_MHz": 27.7}, "Ga2": {"Vzz_1e21_V_per_m2": -12.6, "asymmetry": 0.25, "Vzz_axis": "at 35° to its shortest bond (to Mo)", "isotope": "69Ga", "quadrupole_coupling_size_MHz": 52.0, "highest_NQR_line_MHz": 26.3}, "C1": {"Vzz_1e21_V_per_m2": 0.52, "asymmetry": 0.74}, "C2": {"Vzz_1e21_V_per_m2": 0.53, "asymmetry": 0.63}}}, "structure": {"cell": {"a": 9.368, "b": 5.433, "c": 13.578, "beta": 103.63}, "sites": [["Hf", "8f", 0.0473, 0.0828, 0.8944], ["Mo", "8f", 0.1108, 0.4162, 0.081], ["Mo", "8f", 0.2226, 0.4183, 0.4189], ["Ga", "4e", 0, 0.4996, 0.25], ["Ga", "8f", 0.2056, 0.1195, 0.2498], ["C", "4c", 0.25, 0.25, 0], ["C", "8f", 0.0818, 0.244, 0.5001]], "relaxed_in": "r²SCAN", "starting_structure": "a calculated one from the Open Quantum Materials Database"}, "ground_state": {"method": "r²SCAN", "program": "dft", "energy_above_hull_meV_per_atom": 54, "magnetic_order": "none"}, "notes_on_the_results": {"notes": ["By Löwdin's projections, Ga1's p orbital along the axis of Vzz holds 0.99 electrons, and the two across it 0.67 each on average; Ga2's p orbital along the axis of Vzz holds 0.99 electrons, and the two across it 0.68 each on average. These counts move charge from anions to cations, so they compare only between sites with like neighbours, and to about 0.03 electron. In our tests such counts followed large changes of a gradient, but not always those of about 10%.", "At Hf, Mo1, Mo2, C1 and C2, a coarser mesh of k-points may change the gradient by up to a quarter, or by 0.04 × 10²¹ V/m² where it is small."]}, "run_times": {"this_property": ["r²SCAN single point with electric field gradients, 2 runs (24 atoms): 39 s (300 k-points) and 59 s (576 k-points) on 16 vCPUs (Intel Xeon).", "r²SCAN single point (24 atoms, 300 k-points): 73 s on 16 vCPUs (Intel Xeon).", "Together these used 46 vCPU-minutes."]}}